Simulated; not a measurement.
{"formula": "Li2MgHfO4", "space_group": "I-4m2", "property": "spin–orbit splittings at the band edges", "method": {"name": "r²SCAN with spin–orbit coupling", "program": "dft", "known_error": "In our tests on 11 semiconductors with no atom heavier than tellurium, r²SCAN's split-off energies were typically 5% under the measured ones (in Carrier and Wei, arXiv:cond-mat/0403409), while its gaps are usually too narrow, and its spin splittings have had only one test against measurement (Sakano et al., arXiv:1205.3005)."}, "notes": ["The bands, and so the gap, were made self-consistent with spin–orbit coupling, with no atom moved.", "Coordinates of k are in the reciprocal axes of the conventional cell.", "The remaining notes are on the crystal's structure and ground state.", "The gap in r²SCAN is typically 20 to 30% too narrow, by our tests."], "values": {"r²SCAN_gap_without_the_coupling_eV": 4.19, "r²SCAN_gap_with_the_coupling_eV": 4.18, "valence_top_at": "zone-boundary point k = (0.5, 0.5, 0.5)", "conduction_bottom_at": "Γ", "valence_spin_splitting_meV": 1, "conduction_spin_splitting_meV": 0, "conduction_spin_splitting_coefficient_α_eV_Å": "under 0.05"}, "structure": {"cell": {"a": 4.178, "c": 8.976}, "sites": [["Li", "2a", 0, 0, 0], ["Li", "2c", 0, 0.5, 0.25], ["Mg", "2b", 0, 0, 0.5], ["Hf", "2d", 0, 0.5, 0.75], ["O", "4e", 0, 0, 0.2631], ["O", "4f", 0, 0.5, 0.5206]], "relaxed_in": "r²SCAN", "starting_structure": "a calculated one, made by putting other elements into a structure from the Materials Project or the Crystallography Open Database and relaxing it with the learned potential PET-OMat"}, "ground_state": {"method": "r²SCAN", "program": "dft", "energy_above_hull_meV_per_atom": 13, "magnetic_order": "none"}, "notes_on_the_results": {"notes": ["Without the coupling, neither edge is a threefold level that lies clear of the other bands, so no split-off energy is given.", "Spins at the valence edge: the band's two branches lie 1.2 meV apart. The edge is a valley away from the k-points at which time reversal makes them meet, so it has no linear coefficient.", "Spins at the conduction edge: the band's two branches lie within 1 meV of each other. Near Γ they have no splitting that is linear in k, or one with a coefficient under 0.05 eV Å. The fit gives about 0.028, which is too small to be resolved here."]}, "run_times": {"this_property": ["r²SCAN+SOC single point with band energies (8 atoms, 128 k-points, with a search for the band edges over many further k-points): 13 s on 16 vCPUs (Intel Xeon)."]}}